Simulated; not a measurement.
{"formula": "CuMg3O4", "space_group": "Cmmm", "property": "refractive index and optical absorption", "method": {"name": "r²SCAN by independent particles, moved to HSE06's gap, without excitons, local fields, phonons or spin–orbit coupling", "program": "dft", "known_error": "We have no test on magnets, and in our tests on 54 other crystals with direct gaps over 1.2 eV, it missed the refractive index measured below the gap by 3% on average."}, "notes": ["The onsets share the error of HSE06's gap. In our tests on nine magnetic oxides of copper, HSE06's gap was always wider than the measured one, by 1.4 eV on average.", "The remaining notes are on the crystal's structure and ground state.", "r²SCAN can choose the wrong magnetic order, or give one to a crystal that really has none."], "caution": "Some of these results are doubtful; see the notes after them.", "values": {"refractive_index_at_long_wavelengths": 1.82, "electronic_permittivity": 3.31, "refractive_index_at_589_nm": 1.86, "refractive_index_at_589_nm_by_polarisation": {"along a": 1.86, "along b": 1.9, "along c": 1.82}, "birefringence_at_long_wavelengths": 0.066, "birefringence_at_589_nm": 0.072, "abbe_number": 24, "onset_of_direct_absorption_at_1_per_μm_eV": 3.23, "onset_above_band_gap_eV": 0.39, "onset_of_direct_absorption_at_10_per_μm_eV": 4.35, "direct_absorption_at_589_nm_per_μm": 0, "efficiency_of_an_ideal_solar_cell_0.5_μm_thick_by_direct_absorption_percent": 2.2}, "structure": {"cell": {"a": 6.068, "b": 8.168, "c": 3.023}, "sites": [["Cu", "2a", 0, 0, 0], ["Mg", "2b", 0.5, 0, 0], ["Mg", "4f", 0.25, 0.25, 0.5], ["O", "4h", 0.267, 0, 0.5], ["O", "4i", 0, 0.2416, 0]], "relaxed_in": "r²SCAN", "starting_structure": "a calculated one from the Alexandria database"}, "ground_state": {"method": "r²SCAN", "program": "dft", "energy_above_hull_meV_per_atom": 64, "magnetic_order": "antiferromagnetic"}, "notes_on_the_results": {"notes": ["Every transition is moved up by 2.53 eV, which makes the least direct gap 3.10 eV, as in HSE06. The band gap in HSE06 is 2.84 eV, and without phonons nothing is absorbed between the two.", "The transition across r²SCAN's least direct gap is forbidden or nearly so: its Kane energy 2|p|²/m is under 0.01 eV. No transition at that point up to 3.0 eV higher has a mean Kane energy of 1 eV.", "Some polarisation reaches 1 per μm at 3.19 eV, and at 3.95 eV all of them do, a spread of 0.76 eV. By axis, it is first reached at 3.19 eV along a, 3.95 eV along b and 3.31 eV along c.", "Up to 10 eV, the mean ε₂, smoothed, has peaks of 0.49 at 3.5 eV, 2.2 at 4.5 eV, 1.8 at 6.2 eV and 1.3 at 7.1 eV.", "Sunlight (AM1.5G) offers 2.8 mA/cm² above the band gap of 2.84 eV, of which a film 500 nm thick on a mirror, with no reflection at its front, absorbs 1.0 by direct transitions. With only the radiative loss of a perfect absorber with that gap, a film's efficiency would be 2.2%. That is as uncertain as the absorption near the edge.", "The shift exceeds the gap that it corrects, so the strength of the absorption near the edge is uncertain. Where that absorption is strong, the index is uncertain too, even at long wavelengths. In a magnet one shift for all transitions is crude, and those within an ion's own shell, which colour many such crystals, are missing.", "The remaining notes are on the crystal's structure and ground state.", "Another structure of this formula, one from the Materials Project in space group Pm-3m, lies 33 meV per atom below the crystal.", "Without a U, the gap in r²SCAN of a compound with moments on an open d shell can be several times too narrow."]}, "run_times": {"this_property": ["HSE06 single point with band energies (16 atoms, 48 k-points, bands at 1 k-point, spin-polarised): 24 s on 16 vCPUs (AMD EPYC).", "r²SCAN single point with independent-particle optics, 2 runs (16 atoms, 576 k-points, spin-polarised): 39 s (1 k-point for the optics, 20 empty bands) and 5.5 min (38 empty bands) on 16 vCPUs (AMD EPYC).", "Together these used 1.7 vCPU-hours."]}}